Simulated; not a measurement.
{"formula": "CaYPd2", "space_group": "P4/mmm", "property": "orbital make-up of the electronic states", "method": {"name": "r²SCAN, with Löwdin's projections of the states", "program": "our DFT code", "known_error": "In our tests on 61 crystals, our DFT code and VASP agreed within 0.05 eV on a centre and 1 point on a share nine times in ten, but another choice of orbitals often changes a share by 10 to 60% of itself, and typically moves a centre by 0.1 eV, or by 0.3 for an early metal's d and 0.7 for a metal's p."}, "notes": ["Our DFT code projects the states on free atoms' orbitals, made orthogonal by Löwdin's method, and our own script averages over energy, so counts and shares are approximate.", "A shell's centre is the mean energy of the middle 80% of its filled states, over all its element's atoms, and its marks are the means around their 10% and 90% points. Its count includes its share of the bonds, so a formally empty shell has one too.", "Energies are from the Fermi level, and states are counted down to −12 eV, or −17 for Y 4d. A shell may have gaps between its marks, so its centre is a mean and needn't be a level. Weight in a distant band can pull a mark far out, and the centre too.", "Densities of states are of both spins, and are converged to about 5%, except beside narrow peaks and in dips. Those at the Fermi level are averaged over about 0.1 eV, so beside a steep edge they take in its tail.", "The rest of the states lies in shells that aren't named, such as most elements' outer s, or in no orbital, as between the atoms. Most metals' empty p shells aren't projected on, so their neighbours' counts and shares take in part of that weight.", "The empty d shell of Ca is projected on for the shares, and not for the counts.", "The d shells of Ca and Y are wide enough to take in part of the neighbours' states, so their weight in the filled states and at the Fermi level can be too high."], "caution": "The crystal's structure or ground state is in some doubt; see the notes after the results.", "values": {"filled_shells": {"Y 4d": {"electrons_per_atom": 2.0, "centre_eV": -2.52, "lower_mark_eV": -4.1, "upper_mark_eV": -0.3}, "Pd 4d": {"electrons_per_atom": 9.5, "centre_eV": -3.19, "lower_mark_eV": -3.9, "upper_mark_eV": -2.3}}, "states_at_the_fermi_level_per_eV_per_atom": 0.49, "mean_states_per_eV_per_atom_in_ranges_from_the_fermi_level": {"−1.5 to 0 eV": 0.4, "−0.3 to 0 eV": 0.46, "0 to 0.3 eV": 0.52, "0 to 1.5 eV": 0.61}, "shares_at_the_fermi_level_percent": {"Y 4d": 35, "Ca 3d": 20, "Pd 4d": 12, "the rest": 33}, "states_at_the_fermi_level_per_eV_per_atom_of_its_element": {"Ca 3d": 0.4, "Y 4d": 0.68, "Pd 4d": 0.12}}, "structure": {"cell": {"a": 3.504, "c": 7.062}, "sites": [["Ca", "1a", 0, 0, 0], ["Y", "1b", 0, 0, 0.5], ["Pd", "2h", 0.5, 0.5, 0.2709]], "relaxed_in": "r²SCAN", "starting_structure": "a calculated one from the Alexandria database"}, "ground_state": {"method": "r²SCAN", "program": "our DFT code", "energy_above_hull_meV_per_atom": 0, "magnetic_order": "none"}, "notes_on_the_results": {"notes": ["Within 1.5 eV of the Fermi level the density of states, per eV and atom and averaged over about 0.1 eV, is highest (0.95) at the upper end of that range. Within 1.5 eV of the Fermi level it is lowest (0.24) at −0.50 eV.", "The remaining notes are on the crystal's structure and ground state.", "Learned potentials relaxed some other structures of this formula and put them higher, and DFT didn't calculate them, so one may still be lower."]}, "run_times": {"this_property": ["Our DFT code, r²SCAN single point with density of states, 2 runs (4 atoms, 500 k-points, 3,610-point k-mesh for the density of states): 19 to 20 s each on 4 vCPUs (AMD EPYC).", "Of these, the runs added for the analysis of the shells (methods run: r²SCAN) used 76 vCPU-seconds.", "Of these, the runs added for the analysis of the Fermi level (methods run: r²SCAN) used 80 vCPU-seconds.", "A calculation may also rest on runs that weren't added for it."]}}